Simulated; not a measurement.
{"fragment": "SiH4", "formula": "SiH4", "covered_by": "N(CH3)2*, 5 in the cell, or 3.7 a nm²", "face": "C54-TiSi₂(111)", "about": "Part of a network of reactions for the thermal atomic layer deposition of TiSi2 on itself. The slab was cut from the crystal at rev-vdW-DF2's lattice (a = 4.805, b = 8.267, c = 8.541 Å), and is 6.9 Å thick, with its lowest 42% of atoms held and Si outermost. In rev-vdW-DF2 it had the lowest surface energy of 26 endings of 9 low-index faces that aren't polar, each in its smallest cell, at chemical potentials midway between those of the film's equilibria with its two neighbouring solids. In rev-vdW-DF2's tests of this slab with Cl, CO and an adatom, a finer k-mesh than the energies' moved an energy of adsorption by up to 0.01 eV (1.1%), a wider cell (where the site was the same) by 0.006 eV (0.5%), and more held layers by 0.04 eV (3.5%), where the percentages are of those energies' mean size. The film is taken to be this form of the crystal, though it may grow in another, or be amorphous.", "method": "Plane-wave PAW DFT in our DFT code. rev-vdW-DF2 made the structures and vibrations, from starts that learned potentials proposed, and r²SCAN+rVV10, optB88-vdW and RPBE are single points on those structures. optB88-vdW is close kin to rev-vdW-DF2, so their agreement shows little. RPBE has no dispersion, so it binds large fragments too weakly, to the slab and to each other. A star marks what is adsorbed. Energies are electronic, with no zero-point energy unless they say so. PET-MAD ran with D3 dispersion. The slab is Ti24Si48, with its lowest 30 atoms held, in a cell of 1.36 nm² by 25 Å, with a dipole correction. Its k-mesh is 2×2 shifted for structures and 3×3 for energies, which are extrapolated from a Gaussian smearing of 0.2 eV. Each energy had a search for lower electronic states. rev-vdW-DF2's also tested for a magnet, and the other methods have spin only where it found one. In a bond or a structure the slab's atoms are marked (s) and the layer's (l), and z is from the slab's highest atom under the layer alone. Atoms count as bonded within 1.22 times the sum of their covalent radii plus 0.1 Å, and hollows of different stacking aren't told apart. Wavenumbers are with the slab held still, so by the reduced mass the stretch of a bond to one of its atoms is too low, by up to about half where that atom is much the lighter. The layer is held still too, so the stretch of a heavy atom's bond to one of its light atoms can be several times too low. The layer's copies are spectators, and whatever the equation names is added to them. Every structure has that same count, which stay whole on the slab but are arranged anew, and its energy is taken against the layer alone, as its own search arranged it, which needn't be the lowest way. What is added can squeeze the spectators into the rest of a small cell, which can cost more than on a wide face at this coverage. Only a metal atom that is added, bare or in a complex, may bond to spectators, and not if one of its ligands is their like. Any other bond to one counts as another species, and so as another step. Whether such a layer would form, or last at a process's temperature, isn't tested here.", "the_layer_alone_in_rev-vdW-DF2": {"copies_by_their_bonds": {"N to 1 Si and 1 Ti": 3, "N to 1 Si": 2}}, "known_errors": ["Against 9 binding energies of H, O and small molecules on Ru, Rh and Ir, derived from measurements, the mean absolute error was 0.33 eV (29% of the mean size) in rev-vdW-DF2, 0.49 (43%) in r²SCAN+rVV10, 0.33 (29%) in optB88-vdW and 0.29 (25%) in RPBE. In rev-vdW-DF2, all of them were too strong. RPBE's error is mostly that of NH₃ and two alkanes, which it binds too weakly or not at all. In rev-vdW-DF2, 7 differences between them of over 0.2 eV (0.61 on average) were 25% off, and 100% had the right sign. So rev-vdW-DF2 missed our pass mark (0.2 eV and 25%, with differences under 50% off and 85% right in sign). Trends between faces are barely tested. No measured case had a halogen, a precursor or a large ligand, or was on Mo or a compound.", "That check is of clean faces. Among spectators only two values were checked, water's binding among O on Ru and CO's barrier to burning among O on Rh (with 0.44 of a layer, against the measured 0.5), and the mean absolute error was 0.18 eV (20% of the mean size) in rev-vdW-DF2, 0.33 (37%) in r²SCAN+rVV10, 0.18 (21%) in optB88-vdW and 0.27 (30%) in RPBE. These are too few for a pass.", "A lower arrangement may exist. A fragment that is no step's reactant has seldom had such a start.", "Of 161 random states and tops on covered faces, a search twice as long from another seed found one lower by over 0.1 eV for 29 (18%), by 1.12 eV at most, and only a higher one for 25. It found one for 1 of the 2 that had none.", "In 14 random cases with no spin in the narrower cells, VASP's r²SCAN+rVV10 gave the saddles' heights over their two ends within 0.008 eV of this program's on average (1.0% of their mean size), and 0.04 eV at worst."], "search": "The learned potential PET-MAD relaxed 56 starts, and then 48 changes to the lowest. The starts brought the free molecule down onto the layer or into a hole in it, or took its poses from the clean face, so a lower form may lie behind a barrier. One more had DFT's state on the clean face, held while the spectators settled. Some were set aside, as it broke up (7 starts); one of the slab's atoms left its site (1 start); it bonded to a spectator (1 start). Another learned potential relaxed the lowest again. DFT relaxed 6 of the proposed structures.", "reaction": "SiH4(g) → SiH4*", "its_energy_eV": {"covered": {"rev-vdW-DF2": -0.24, "r²SCAN+rVV10": -0.23, "optB88-vdW": -0.32, "RPBE": 0.15, "range": "0.47 eV, 200% of their mean size (0.09 eV without RPBE)", "signs": "differ, but only by RPBE's"}}, "in_rev-vdW-DF2": {"bonded": "it lies clear of the slab", "bonds_to_the_slab_Å": "none, and the nearest contact is 3.49 Å", "own_bonds_Å": {"Si1–H2": 1.49, "Si1–H3": 1.49, "Si1–H4": 1.49, "Si1–H5": 1.49}, "bader_charge_e": -0.0, "bader_charges_e": {"Si1": 2.62, "H2": -0.66, "H3": -0.66, "H4": -0.65, "H5": -0.65}, "work_function_eV": {"the_layer_alone": 3.29, "with_it": 3.34}, "wavenumbers_cm-1": "39 53 61 92 121 159 877 879 882 943 947 2165 2171 2178 2181", "to_the_nearest_spectators_Å": ["H5–H(l) 2.50", "H4–H(l) 2.66", "H5–H(l) 2.85"], "structure_Å": "Si1 0.00 0.00 4.06; H2 0.72 0.96 4.94; H3 -1.02 -0.72 4.86; H4 0.97 -0.98 3.49; H5 -0.67 0.74 2.95; H(l) -3.03 0.72 2.12; H(l) 2.79 -2.66 2.52; H(l) -1.43 3.48 2.71"}, "notes": ["So that value says nothing of the layer's effect, and isn't given."], "doubts": ["Some of these results are doubtful; see the notes after them."], "notes_on_the_results": {"doubts": ["In rev-vdW-DF2 1 of 6 starts of SiH4* didn't stay as they were. The lowest of those became SiH3* + H*, 0.27 eV above the given state, which may be short-lived.", "On PET-MAD 7 of 56 starts of SiH4* broke up, so it may split where it reaches the slab, as most of those starts put it in a ready hole in the layer. Its state is only the lowest that stayed whole."]}, "run_times": ["a search for a fragment's layers with the learned potential PET-MAD (180 atoms): 5,243 s on 16 vCPUs (AMD EPYC).", "anneals by molecular dynamics, and relaxations with a learned potential, and not DFT (117 atoms): 127 s on one shared H100.", "relaxations with a learned potential, and not DFT, 2 runs (117 to 122 atoms): 2 to 3 s each on one shared H100.", "rev-vdW-DF2 relaxation of a slab in our DFT code, 10 runs (117 to 122 atoms): 136 to 391 s each on 16 vCPUs (AMD EPYC, Intel Xeon).", "rev-vdW-DF2 single point on a slab in our DFT code, with a search for lower electronic states, 6 runs (117 to 122 atoms): 24 to 756 s each on 16 vCPUs (AMD EPYC, Intel Xeon).", "a search for a fragment's poses with the learned potential PET-MAD (77 atoms): 201 s on 16 vCPUs (AMD EPYC).", "a search for a fragment's poses among spectators with the learned potential PET-MAD (122 atoms): 924 s on 16 vCPUs (AMD EPYC).", "a search for spectators' places around a held fragment with the learned potential PET-MAD (122 atoms): 306 s on 16 vCPUs (AMD EPYC).", "r²SCAN+rVV10 single point on a slab in our DFT code, with a search for lower electronic states, 4 runs (117 to 122 atoms): 154 to 289 s each on 16 vCPUs (AMD EPYC, Intel Xeon).", "optB88-vdW single point on a slab in our DFT code, with a search for lower electronic states, 4 runs (117 to 122 atoms): 58 to 151 s each on 16 vCPUs (AMD EPYC, Intel Xeon).", "RPBE single point on a slab in our DFT code, with a search for lower electronic states, 4 runs (117 to 122 atoms): 28 to 146 s each on 16 vCPUs (AMD EPYC, Intel Xeon).", "rev-vdW-DF2 force constants of an adsorbate by finite differences in our DFT code (122 atoms): 1,123 s on 16 vCPUs (Intel Xeon).", "rev-vdW-DF2 relaxation with a molecule's height held in our DFT code, with the learned potential PET-MAD choosing the steps, 2 runs (122 atoms): 180 to 348 s each on 16 vCPUs (Intel Xeon)."]}